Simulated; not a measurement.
{"formula": "BaCaGe3", "space_group": "Cmcm", "property": "plasma frequency and Fermi velocity", "method": {"name": "r²SCAN", "program": "The DFT code and BoltzTraP2 26.3.1", "known_error": "In our tests on 28 metals, its plasma frequencies missed the measured ones by 13% in the median and were mostly too high, most of all in the magnets Fe and FeSn, at 1.7 and 2.6 times the measured."}, "notes": ["BoltzTraP2 interpolated the bands from 371 irreducible k-points. The sums over the Fermi surface are at 300 K, without spin–orbit coupling. The plasma frequency is Drude's, unscreened. All electrons are taken to have one mean free path λ, which isn't calculated. Correlations that make electrons heavier are left out."], "structure": {"cell": {"a": 4.706, "b": 28.379, "c": 4.092}, "sites": [["Ba", "4c", 0, 0.0787, 0.25], ["Ca", "4c", 0, 0.7948, 0.25], ["Ge", "4c", 0, 0.3679, 0.25], ["Ge", "4c", 0, 0.4754, 0.25], ["Ge", "4c", 0, 0.6864, 0.25]], "relaxed_in": "r²SCAN", "starting_structure": "a calculated one from the Alexandria database"}, "values": {"plasma_frequency_eV": 3.16, "rms_fermi_velocity_1e5_m_per_s": 5.18, "resistivity_times_mean_free_path_1e-16_ohm_m2": 27.5, "lowest_plasma_frequency_eV": 1.88, "highest_plasma_frequency_eV": 4.22, "resistivity_times_mean_free_path_along_best_axis_1e-16_ohm_m2": 17.2, "resistivity_times_mean_free_path_along_worst_axis_1e-16_ohm_m2": 59.6}, "ground_state": {"method": "r²SCAN", "program": "dft", "energy_above_hull_meV_per_atom": 59, "magnetic_order": "none"}, "notes_on_the_results": {"notes": ["The plasma frequency is 4.22 eV along c, 2.96 along a and 1.88 along b, with a root mean square of 3.16. On their own k-mesh, these sums have 0.39 states per eV and atom at the Fermi level.", "The resistivity times λ is 17.2 × 10⁻¹⁶ Ω m² along c, 29.0 along a and 59.6 along b, with a harmonic mean of 27.5."]}, "run_times": {"this_property": ["r²SCAN single point with band energies, 5 runs (10 atoms, 168 k-points): from 9 s (bands at 65 k-points) to 30 s (bands at 320 k-points) on 16 vCPUs (AMD EPYC), summing to 96 s.", "BoltzTraP2, band interpolation and Boltzmann transport, 3 runs (10 atoms, 5 bands): from 4 s (65 irreducible k-points) to 4 s (371 irreducible k-points) on 4 vCPUs (AMD EPYC), summing to 12 s.", "Together these used 26 vCPU-minutes."]}}